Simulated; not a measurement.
{"formula": "C6H5BrN2O2", "space_group": "Pna2_1", "property": "band gap", "method": {"name": "HSE06, without phonons or spin–orbit coupling, but for the values that name the coupling", "program": "dft", "known_error": ""}, "structure": {"cell": {"a": 10.951, "b": 16.635, "c": 3.8}, "sites": [["C", "4a", 0.135, 0.1032, 0], ["C", "4a", 0.1453, 0.6287, 0.145], ["C", "4a", 0.1745, 0.1805, 0.9174], ["C", "4a", 0.1817, 0.5494, 0.2247], ["C", "4a", 0.2065, 0.039, 0.9036], ["C", "4a", 0.216, 0.6936, 0.2383], ["H", "4a", 0.043, 0.4971, -0.0448], ["H", "4a", 0.0502, 0.0945, 0.1404], ["H", "4a", 0.0604, 0.6386, 0.0047], ["H", "4a", 0.1425, 0.4299, 0.1403], ["H", "4a", 0.1871, 0.7541, 0.1762], ["O", "4a", 0.0109, 0.2346, 0.2145], ["O", "4a", 0.1352, 0.3157, 0.9456], ["N", "4a", 0.1021, 0.2474, 0.0323], ["N", "4a", 0.108, 0.4865, 0.1404], ["Br", "4a", 0.1546, 0.9338, 0.0226]], "relaxed_in": "r²SCAN+rVV10", "starting_structure": "a measured one from the Crystallography Open Database"}, "values": {"band_gap_eV": 2.84, "gap_type": "direct", "valence_top_at": "Γ", "conduction_bottom_at": "Γ", "least_direct_gap_eV": 2.84, "band_gap_with_spin_orbit_eV": 2.83}, "ground_state": {"method": "r²SCAN+rVV10", "program": "dft", "energy_above_hull_meV_per_atom": 436, "band_gap_eV": 2.12, "magnetic_order": "none"}, "notes_on_the_results": {"notes": ["The gap with spin–orbit coupling is HSE06's, less the 0.01 eV that the coupling takes from the gap in r²SCAN on this structure.", "The remaining notes are on the crystal's structure and ground state.", "Its volume ends 6% smaller than in the measured structure from which it began. The calculation leaves out thermal and zero-point expansion."]}, "run_times": {"this_property": ["HSE06 single point with band energies (64 atoms, 12 k-points, bands at 4 k-points): 87 s on 32 vCPUs (Intel Xeon).", "r²SCAN single point (64 atoms, 16 k-points): 46 s on 4 vCPUs (Intel Xeon).", "r²SCAN single point (64 atoms, 60 k-points): 19 s on 16 vCPUs (AMD EPYC).", "r²SCAN single point with band energies, 2 runs (64 atoms, 16 k-points): 7 s (bands at 4 k-points) and 40 s (bands at 45 k-points) on 16 vCPUs.", "r²SCAN+SOC single point with band energies (64 atoms, 16 k-points, with a search for the band edges over many further k-points): 2.1 min on 16 vCPUs (AMD EPYC).", "Together these used 1.7 vCPU-hours.", "Of these, the runs added for a study of the band edges with spin–orbit coupling (methods run: r²SCAN, r²SCAN+SOC) used 54 vCPU-minutes.", "A calculation may also rest on runs that weren't added for it."]}}